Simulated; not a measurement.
{"formula": "SmAuSn", "space_group": "P6_3mc", "property": "plasma frequency and Fermi velocity", "method": {"name": "r²SCAN", "program": "Our DFT code and BoltzTraP2 26.3.1", "known_error": "In our tests on 28 metals, its plasma frequencies missed the measured ones by 13% in the median and were mostly too high, most of all in the magnets Fe and FeSn, at 1.7 and 2.6 times the measured."}, "notes": ["BoltzTraP2 interpolated the bands from 720 irreducible k-points. The sums over the Fermi surface are at 300 K, without spin–orbit coupling. The plasma frequency is Drude's, unscreened. All electrons are taken to have one mean free path λ, which isn't calculated. Correlations that make electrons heavier are left out.", "The remaining notes are on the crystal's structure and ground state.", "A real form can lie above another if it is made at high pressure or temperature. DFT can also misrank two forms, as r²SCAN puts rutile above anatase, and hcp Co above bcc.", "Sm is calculated as trivalent, with its 4f electrons held in the core, so their moment and levels are left out. Its PAW file is pslibrary's, regenerated with an added f projector that was set by agreement with VASP.", "The ground state's values with spin–orbit coupling are our DFT code's without it, plus the changes that VASP finds in r²SCAN, since our DFT code can't add it with our PAW files that hold 4f electrons in the core."], "caution": "Some of these results are doubtful; see the notes after them.", "structure": {"cell": {"a": 4.712, "c": 7.588}, "sites": [["Sm", "2a", 0, 0, 0], ["Au", "2b", "1/3", "2/3", 0.1769], ["Sn", "2b", "1/3", "2/3", 0.775]], "relaxed_in": "r²SCAN", "starting_structure": "a calculated one from the Materials Project"}, "values": {"plasma_frequency_eV": 1.47, "rms_fermi_velocity_1e5_m_per_s": 3.59, "resistivity_times_mean_free_path_1e-16_ohm_m2": 125, "lowest_plasma_frequency_eV": 0.97, "highest_plasma_frequency_eV": 1.67, "resistivity_times_mean_free_path_along_best_axis_1e-16_ohm_m2": 111, "resistivity_times_mean_free_path_along_worst_axis_1e-16_ohm_m2": 168}, "ground_state": {"method": "r²SCAN", "program": "our DFT code", "energy_above_hull_meV_per_atom": 34, "magnetic_order_without_4f_moments": "none"}, "notes_on_the_results": {"notes": ["The plasma frequency is 1.67 eV in the ab plane and 0.97 along c, with a root mean square of 1.47. On their own k-mesh, these sums have 0.16 states per eV and atom at the Fermi level.", "The resistivity times λ is 111 × 10⁻¹⁶ Ω m² in the ab plane and 168 along c, with a harmonic mean of 125.", "In this method it has few carriers, whose number rests on a slight overlap of the bands, so these figures are only rough.", "The remaining notes are on the crystal's structure and ground state.", "The crystal lies 34 meV per atom above another structure of this formula, one from the Materials Project in space group F-43m."]}, "run_times": {"this_property": ["Our DFT code, r²SCAN single point with band energies, 2 runs (6 atoms, 486 k-points): 24 s (bands at 56 k-points) and 33 s (bands at 120 k-points) on 4 vCPUs (AMD EPYC).", "Our DFT code, r²SCAN single point with band energies, 5 runs (6 atoms, 486 k-points): from 13 s (bands at 320 k-points) to 23 s (bands at 720 k-points) on 16 vCPUs (AMD EPYC), summing to 77 s.", "BoltzTraP2, band interpolation and Boltzmann transport, 4 runs (6 atoms, 3 bands): from 4 s (56 irreducible k-points) to 6 s (720 irreducible k-points) on 4 vCPUs (Intel Xeon), summing to 18 s.", "Together these used 26 vCPU-minutes."]}}